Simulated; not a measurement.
{"formula": "C20H28NiS6", "space_group": "P-1", "property": "refractive index and optical absorption", "method": {"name": "r²SCAN+rVV10 by independent particles, moved to HSE06's gap, without excitons, local fields, phonons or spin–orbit coupling", "program": "dft", "known_error": "In our tests on three crystals of molecules or rare-gas atoms the refractive index was 6 to 9% too high, partly because their relaxed cells are denser than the measured ones."}, "notes": ["The onsets rest on HSE06's gap, which is too narrow in such crystals, and leave out excitons, which lower a real edge and so take back much of that error, or reverse it. In our two tests, that gap lay 0.3 and 0.4 eV above the measured edge of absorption.", "Coordinates of k are in the reciprocal axes of the conventional cell."], "caution": "Some of these results are doubtful; see the notes after them.", "structure": {"cell": {"a": 5.555, "b": 8.234, "c": 12.189, "alpha": 96.82, "beta": 98.5, "gamma": 100.03}, "sites": [["Ni", "1a", 0, 0, 0], ["C", "2i", 0.0356, 0.5103, 0.2852], ["C", "2i", 0.0651, 0.3445, 0.6588], ["C", "2i", 0.1759, 0.6165, 0.7838], ["C", "2i", 0.2324, 0.576, 0.2178], ["C", "2i", 0.2851, 0.953, 0.6225], ["C", "2i", 0.3112, 0.7721, 0.6284], ["C", "2i", 0.3395, 0.7355, 0.7474], ["C", "2i", 0.4631, 0.1832, 0.1639], ["C", "2i", 0.4786, 0.272, 0.4304], ["C", "2i", 0.488, 0.2385, 0.0606], ["H", "2i", 0.0875, 0.7509, 0.3896], ["H", "2i", 0.1223, 0.449, 0.3511], ["H", "2i", 0.1652, 0.2869, 0.7226], ["H", "2i", 0.1309, 0.9825, 0.662], ["H", "2i", 0.1579, 0.6488, 0.1562], ["H", "2i", 0.1387, 0.6922, 0.5826], ["H", "2i", 0.1917, 0.3865, 0.6027], ["H", "2i", 0.2519, 0.9743, 0.5351], ["H", "2i", 0.3021, 0.4752, 0.1741], ["H", "2i", 0.3, 0.1935, 0.3909], ["H", "2i", 0.3889, 0.6591, 0.2734], ["H", "2i", 0.4537, 0.0397, 0.6655], ["H", "2i", 0.4645, 0.4019, 0.4272], ["H", "2i", 0.4875, 0.7461, 0.4817], ["S", "2i", 0.201, 0.0408, 0.1677], ["S", "2i", 0.2519, 0.6076, 0.9267], ["S", "2i", 0.2775, 0.164, 0.9426]], "relaxed_in": "r²SCAN+rVV10", "starting_structure": "a measured one from the Crystallography Open Database"}, "values": {"refractive_index_at_long_wavelengths": 2.5, "electronic_permittivity": 6.24, "refractive_index_at_589_nm": 1.73, "refractive_index_at_589_nm_by_polarisation": {"at 37° from a": 1.43, "at 26° from b": 1.73, "at 17° from c": 1.99}, "birefringence_at_long_wavelengths": 1.58, "birefringence_at_589_nm": 0.556, "abbe_number": null, "onset_of_direct_absorption_at_1_per_μm_eV": 0.83, "onset_above_band_gap_eV": 0.0, "onset_of_direct_absorption_at_10_per_μm_eV": 0.86, "direct_absorption_at_589_nm_per_μm": 0.68, "efficiency_of_an_ideal_solar_cell_0.5_μm_thick_by_direct_absorption_percent": 23.3}, "ground_state": {"method": "r²SCAN+rVV10", "program": "dft", "energy_above_hull_meV_per_atom": 93, "magnetic_order": "none"}, "notes_on_the_results": {"notes": ["Every transition is moved up by 0.16 eV, which makes the least direct gap 0.83 eV, as in HSE06. That is also its band gap.", "The transition across r²SCAN+rVV10's least direct gap, at the zone-boundary point k = (0.5, −0.5, 0), is weak: its Kane energy 2|p|²/m is 0.49 eV, as a mean over polarisations. The first transition at that point whose mean Kane energy is 1 eV or more lies 3.02 eV higher. But absorption is strong just above that gap, so the transition across the least direct gap doesn't describe the edge.", "Some polarisation reaches 1 per μm at 0.83 eV, and each has done so by 2.22 eV. But they don't all reach it at once until 3.52 eV.", "Up to 8 eV, the mean ε₂, smoothed by 0.1 eV, has peaks of 6.6 at 1.2 eV, 5.0 at 3.9 eV, 1.6 at 5.5 eV and 1.8 at 6.6 eV.", "Light of 589 nm lies above the direct gap, so the index there is the real part of a complex one, which we haven't tested and which can change fast with the wavelength. The mean index rises by 0.3420 from 656 to 486 nm, for an Abbe number of 2.2, which doesn't count, since the crystal absorbs at or near those wavelengths.", "Sunlight (AM1.5G) offers 53.0 mA/cm² above the band gap of 0.83 eV, of which a film 500 nm thick on a mirror, with no reflection at its front, absorbs 47.0. With only the radiative loss of a perfect absorber with that gap, a film's efficiency would be 23.3%.", "The remaining notes are on the crystal's structure and ground state.", "In our tests on crystals of molecules, so narrow a gap in r²SCAN+rVV10 was typically 40 to 50% narrower than HSE06's."]}, "run_times": {"this_property": ["HSE06 single point with band energies (55 atoms, 30 k-points, bands at 6 k-points): 49 s on 32 vCPUs (AMD EPYC).", "HSE06 single point (55 atoms, 30 k-points): 40 s on 32 vCPUs (AMD EPYC).", "r²SCAN+rVV10 single point with independent-particle optics (55 atoms, 80 k-points, 40-point k-mesh for the optics, 217 bands, k·p interpolation between the k-points): 45 s on 16 vCPUs (AMD EPYC).", "r²SCAN+rVV10 single point with independent-particle optics (55 atoms, 80 k-points, 1 k-point for the optics, 71 empty bands): 43 s on 16 vCPUs (AMD EPYC).", "Together these used 71 vCPU-minutes."]}}